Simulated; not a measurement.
{"material": "amorphous Al₀.₈Si₀.₂O₀.₃₆N₀.₈₃ on GaN", "family": "amorphous insulators on GaN and silicon carbide", "design": {"channel": "GaN", "host": "Al", "guest": "Si", "share": 0.2, "nitrogen": 0.7}, "what": "one cell of amorphous Al₀.₈Si₀.₂O₀.₃₆N₀.₈₃", "formula": "Al48N50O21Si12", "method": "Quenched from the melt with the learned potential PET-MAD, which also gave the vibrations, and relaxed with its cell in r²SCAN (our DFT code). The gap with vibrations is from one snapshot, so its difference from the gap at rest is noisy. A gap is at Γ. It passes over one filled level for every 20 anions, and up to as many empty ones that are spread over fewer than ten atoms. Our DFT code is version 0.2.0, and VASP is version 6.6.1, in our patched build r10. PET-MAD gives forces in two ways, as the gradient of its energy and by a quicker direct prediction, which needn't agree with it. This cell was quenched with the gradient, and the glasses in the method's own check against measurements with the direct forces. The optical permittivity is from r²SCAN in VASP.", "check_against_measurements": {"summary": "Barriers for holes were compared with 18 photoemission values from three groups, mostly of simple oxides on GaN. A change of insulator within one group's values was 0.63 eV off, against 1.03 eV for predicting no change, but among the metal oxides alone it was hardly better than predicting no change. Barriers for electrons failed the same check (1.6 eV off, no better than no change), and oxynitrides, the interface's own dipole and the other properties are unchecked.", "properties": {"barrier for holes": {"bar": "missed, with an error in a change of 0.63 eV, where 0.5 was allowed and predicting no change gives 1.03", "least_change_taken_as_resolved": "0.65 eV"}}, "failed": {"barrier for electrons": "an error in a change of 1.63 eV, against a bar of 0.50 and 1.60 for predicting no change"}}, "known_limit": "Against 12 measured cases on GaN and SiC, ten of this method's conduction edges were within about 0.8 eV, as often high as low. MgO's was about 3 eV too low, and that of an oxide of Al and Ti 1.5 eV too high. So a change in the barrier for electrons between insulators was no better than predicting none.", "caveats": ["By our own rule, a cell is partly crystallised if its cations' strongest Bragg peak is over half a perfect crystal's. Glassy ones have 0.15 to 0.4 of it, and some lie between.", "The hybrid's gaps of these glasses can miss those of real films by about 2 eV either way. Silica's is 9.9 eV against a measured 8.9 (Afanas'ev and Stesmans, 2000), and MgO's barriers on GaN are 2.3 eV for holes and 0.1 for electrons, against a measured 1.2 and 2.8 (Supardan and colleagues, 2019)."], "quench_ps": 13.8, "partly_crystallised": false, "density_g_cm3": 2.956, "optical_permittivity_zz": 3.7, "gap_ev": {"r2scan": 3.224, "hse06": 4.069, "dielectric_dependent_pbe0": 4.977, "dielectric_dependent_pbe0_with_vibrations": 4.76}, "cations": {"Al": {"anions_around": 4.083, "median_bond_angstrom": 1.869}, "Si": {"anions_around": 4.0, "median_bond_angstrom": 1.716}}, "largest_force_left_ev_angstrom": 0.026, "structure_from_learned_potential": {"lattice_angstrom": [[11.485, 0.0, 0.0], [0.0, 11.485, 0.0], [0.0, 0.0, 11.485]], "sites_fractional": [["Si", 0.4261, 0.2416, 0.58], ["O", 0.4049, 0.6035, 0.5223], ["Al", 0.9068, 0.3381, 0.9086], ["Al", 0.3956, 0.4169, 0.7893], ["N", 0.6468, 0.0928, 0.76], ["N", 0.9201, 0.7171, 0.8189], ["Al", 0.1627, 0.7976, 0.5623], ["N", 0.2916, 0.3683, 0.9089], ["N", 0.8354, 0.4965, 0.2828], ["O", 0.6579, 0.3288, 0.2436], ["Al", 0.2287, 0.3683, 0.5012], ["Al", 0.359, 0.9951, 0.5368], ["Al", 0.0368, 0.1289, 0.311], ["N", 0.4788, 0.4525, 0.3089], ["O", 0.2123, 0.7355, 0.426], ["O", 0.2458, 0.3036, 0.357], ["Al", 0.7093, 0.8782, 0.4564], ["Al", 0.1668, 0.5708, 0.7456], ["N", 0.8792, 0.9779, 0.8952], ["N", 0.6824, 0.6354, 0.8867], ["Si", 0.7624, 0.7071, 0.7813], ["Al", 0.1406, 0.3907, 0.277], ["Al", 0.5142, 0.6636, 0.8697], ["N", 0.6649, 0.6329, 0.3486], ["Si", 0.2977, 0.1659, 0.3562], ["Al", 0.48, 0.4793, 0.4697], ["Al", 0.8264, 0.6612, 0.3007], ["N", 0.2411, 0.9285, 0.6162], ["O", 0.8417, 0.2171, 0.8459], ["N", 0.0216, 0.8766, 0.0625], ["Al", 0.6567, 0.4886, 0.2674], ["Al", 0.8182, 0.4666, 0.671], ["N", 0.8727, 0.3398, 0.0693], ["N", 0.6798, 0.5096, 0.0939], ["Al", 0.3827, 0.7193, 0.1177], ["N", 0.4454, 0.1455, 0.93], ["N", 0.3669, 0.5627, 0.1074], ["N", 0.7707, 0.9812, 0.1391], ["N", 0.1105, 0.3666, 0.116], ["Al", 0.2821, 0.8415, 0.7599], ["N", 0.4165, 0.2695, 0.7242], ["O", 0.9852, 0.1319, 0.1333], ["O", 0.7289, 0.3402, 0.6877], ["N", 0.4828, 0.5067, 0.889], ["N", 0.6011, 0.7636, 0.5149], ["Si", 0.3828, 0.5498, 0.251], ["Al", 0.749, 0.8626, 0.234], ["Al", 0.7257, 0.9611, 0.8336], ["O", 0.0267, 0.6614, 0.2641], ["O", 0.3837, 0.371, 0.5235], ["Al", 0.8474, 0.4967, 0.1218], ["Al", 0.1048, 0.239, 0.74], ["Al", 0.4879, 0.9913, 0.2869], ["O", 0.0519, 0.3069, 0.8765], ["Al", 0.1377, 0.0154, 0.7075], ["Al", 0.6341, 0.4831, 0.9355], ["Al", 0.1818, 0.9697, 0.1843], ["N", 0.6441, 0.1685, 0.0724], ["N", 0.4316, 0.6973, 0.2914], ["Si", 0.5428, 0.24, 0.9907], ["N", 0.9966, 0.2906, 0.2985], ["Si", 0.9919, 0.2807, 0.1463], ["N", 0.104, 0.549, 0.8882], ["N", 0.8331, 0.8151, 0.3655], ["N", 0.0138, 0.1156, 0.6839], ["Al", 0.6661, 0.6717, 0.0523], ["Al", 0.8829, 0.3749, 0.3861], ["N", 0.6466, 0.3266, 0.9235], ["N", 0.7887, 0.6281, 0.6496], ["N", 0.6265, 0.467, 0.5211], ["Al", 0.4844, 0.8971, 0.9871], ["Al", 0.3279, 0.2239, 0.8496], ["N", 0.1143, 0.4753, 0.44], ["Al", 0.5021, 0.3014, 0.2427], ["Al", 0.0773, 0.7805, 0.1783], ["N", 0.2293, 0.7066, 0.6795], ["O", 0.2572, 0.048, 0.0637], ["O", 0.0398, 0.5693, 0.6512], ["N", 0.493, 0.9816, 0.6356], ["N", 0.3317, 0.15, 0.5045], ["Si", 0.0385, 0.4483, 0.5657], ["Al", 0.9204, 0.0958, 0.8014], ["N", 0.4523, 0.3075, 0.0897], ["Al", 0.4818, 0.0479, 0.7993], ["N", 0.5668, 0.2045, 0.5486], ["Al", 0.1352, 0.6142, 0.3649], ["Al", 0.3942, 0.1215, 0.1021], ["N", 0.6073, 0.8813, 0.3184], ["Al", 0.9125, 0.9973, 0.0682], ["Al", 0.9998, 0.8567, 0.9005], ["Si", 0.6119, 0.0747, 0.6088], ["O", 0.3801, 0.9273, 0.3893], ["Al", 0.2386, 0.006, 0.9137], ["N", 0.6947, 0.8337, 0.7479], ["N", 0.214, 0.128, 0.8053], ["Al", 0.1465, 0.4064, 0.9616], ["Al", 0.5581, 0.8252, 0.6582], ["O", 0.7646, 0.728, 0.1568], ["Al", 0.9439, 0.6972, 0.6428], ["Al", 0.6963, 0.2412, 0.7987], ["Al", 0.9717, 0.8892, 0.4096], ["O", 0.88, 0.4712, 0.8263], ["N", 0.3805, 0.9288, 0.8664], ["N", 0.4274, 0.1532, 0.2741], ["O", 0.3139, 0.5168, 0.7094], ["Al", 0.6795, 0.6164, 0.5198], ["Si", 0.5616, 0.7407, 0.3631], ["O", 0.2446, 0.5317, 0.289], ["Al", 0.6763, 0.3201, 0.5399], ["N", 0.1913, 0.09, 0.2919], ["O", 0.9163, 0.588, 0.0243], ["N", 0.1349, 0.3535, 0.6314], ["O", 0.074, 0.8907, 0.288], ["N", 0.9497, 0.0474, 0.4079], ["Al", 0.3097, 0.8009, 0.3272], ["N", 0.5113, 0.7434, 0.0171], ["N", 0.8986, 0.428, 0.5398], ["N", 0.1397, 0.9016, 0.8331], ["Al", 0.7167, 0.306, 0.099], ["O", 0.786, 0.257, 0.4455], ["N", 0.7224, 0.0167, 0.5315], ["Al", 0.392, 0.4412, 0.0146], ["Si", 0.9622, 0.5866, 0.8922], ["Si", 0.3622, 0.6415, 0.65], ["N", 0.2534, 0.8132, 0.1742], ["N", 0.0065, 0.8033, 0.5466], ["Al", 0.8328, 0.1137, 0.4756], ["Si", 0.6444, 0.0262, 0.0834], ["N", 0.455, 0.7231, 0.7319], ["N", 0.4973, 0.9866, 0.1242], ["O", 0.626, 0.9587, 0.9519]]}, "structure_after_r2scan": {"lattice_angstrom": [[11.426, 0.029, -0.211], [0.029, 11.618, -0.149], [-0.211, -0.149, 11.298]], "sites_fractional": [["Si", 0.4297, 0.24, 0.5785], ["O", 0.4068, 0.5981, 0.5222], ["Al", 0.9069, 0.3435, 0.9079], ["Al", 0.39, 0.4176, 0.7869], ["N", 0.6513, 0.0937, 0.7651], ["N", 0.9225, 0.7183, 0.827], ["Al", 0.1626, 0.7953, 0.5588], ["N", 0.2901, 0.3675, 0.9036], ["N", 0.8364, 0.4981, 0.2883], ["O", 0.6604, 0.3289, 0.2419], ["Al", 0.2308, 0.3662, 0.5017], ["Al", 0.357, 0.9956, 0.5373], ["Al", 0.0354, 0.1296, 0.3138], ["N", 0.4822, 0.4536, 0.3065], ["O", 0.2184, 0.7305, 0.427], ["O", 0.2447, 0.3001, 0.3557], ["Al", 0.7147, 0.8818, 0.4615], ["Al", 0.1708, 0.5807, 0.7532], ["N", 0.8798, 0.9815, 0.8962], ["N", 0.6836, 0.633, 0.8883], ["Si", 0.7633, 0.706, 0.7863], ["Al", 0.1404, 0.3902, 0.2784], ["Al", 0.5157, 0.6599, 0.8693], ["N", 0.6634, 0.634, 0.3474], ["Si", 0.2959, 0.1636, 0.3517], ["Al", 0.4835, 0.4758, 0.4705], ["Al", 0.8232, 0.6628, 0.3048], ["N", 0.2359, 0.9308, 0.6105], ["O", 0.841, 0.2191, 0.8514], ["N", 0.0287, 0.8885, 0.0693], ["Al", 0.6577, 0.4888, 0.2668], ["Al", 0.8146, 0.4687, 0.6688], ["N", 0.871, 0.3426, 0.0692], ["N", 0.6788, 0.5134, 0.0956], ["Al", 0.3805, 0.7158, 0.1178], ["N", 0.4392, 0.1439, 0.9245], ["N", 0.363, 0.5618, 0.1049], ["N", 0.766, 0.975, 0.1329], ["N", 0.1104, 0.3623, 0.1149], ["Al", 0.2721, 0.8506, 0.7571], ["N", 0.4177, 0.2743, 0.7224], ["O", 0.978, 0.1344, 0.1297], ["O", 0.7313, 0.3406, 0.6914], ["N", 0.4813, 0.5064, 0.8892], ["N", 0.6051, 0.7661, 0.5145], ["Si", 0.3826, 0.5497, 0.2507], ["Al", 0.7485, 0.8641, 0.2353], ["Al", 0.7257, 0.9609, 0.8366], ["O", 0.0316, 0.6585, 0.2593], ["O", 0.3892, 0.3677, 0.5194], ["Al", 0.8475, 0.4976, 0.1256], ["Al", 0.0952, 0.241, 0.7315], ["Al", 0.4866, 0.991, 0.2873], ["O", 0.0494, 0.3105, 0.8702], ["Al", 0.1234, 0.0164, 0.6932], ["Al", 0.6333, 0.4817, 0.9366], ["Al", 0.1731, 0.9675, 0.1713], ["N", 0.6437, 0.165, 0.0676], ["N", 0.4293, 0.6983, 0.2915], ["Si", 0.5378, 0.2382, 0.9883], ["N", 0.9965, 0.2904, 0.2997], ["Si", 0.9912, 0.2805, 0.1456], ["N", 0.1084, 0.5519, 0.8944], ["N", 0.8343, 0.8166, 0.3684], ["N", 0.9905, 0.1183, 0.6695], ["Al", 0.6654, 0.6705, 0.0553], ["Al", 0.8809, 0.3706, 0.3884], ["N", 0.6423, 0.3256, 0.9283], ["N", 0.7902, 0.6292, 0.6512], ["N", 0.6352, 0.4638, 0.5187], ["Al", 0.4751, 0.8906, 0.9883], ["Al", 0.3245, 0.2242, 0.8379], ["N", 0.1178, 0.4765, 0.4407], ["Al", 0.5028, 0.3012, 0.2432], ["Al", 0.0788, 0.7793, 0.1814], ["N", 0.2336, 0.7112, 0.6826], ["O", 0.2524, 0.0502, 0.058], ["O", 0.0453, 0.573, 0.6534], ["N", 0.4964, 0.9797, 0.6378], ["N", 0.3324, 0.1485, 0.5027], ["Si", 0.0414, 0.4517, 0.5654], ["Al", 0.9119, 0.0975, 0.8007], ["N", 0.4497, 0.3057, 0.0883], ["Al", 0.4904, 0.0363, 0.8075], ["N", 0.5702, 0.2002, 0.5489], ["Al", 0.1393, 0.6104, 0.363], ["Al", 0.3906, 0.1222, 0.0993], ["N", 0.6073, 0.8824, 0.3187], ["Al", 0.9085, 0.0011, 0.0689], ["Al", 0.0005, 0.8624, 0.9024], ["Si", 0.6174, 0.0726, 0.6114], ["O", 0.3797, 0.9288, 0.3876], ["Al", 0.2344, 0.0147, 0.905], ["N", 0.698, 0.8316, 0.753], ["N", 0.2031, 0.1314, 0.7936], ["Al", 0.148, 0.4062, 0.9616], ["Al", 0.561, 0.8229, 0.659], ["O", 0.7673, 0.7291, 0.159], ["Al", 0.945, 0.698, 0.6465], ["Al", 0.6944, 0.2435, 0.8002], ["Al", 0.9749, 0.8901, 0.4121], ["O", 0.8811, 0.4754, 0.8277], ["N", 0.3738, 0.9285, 0.8637], ["N", 0.427, 0.1536, 0.2728], ["O", 0.3103, 0.5199, 0.7066], ["Al", 0.6801, 0.6165, 0.5181], ["Si", 0.5623, 0.7436, 0.3626], ["O", 0.2473, 0.526, 0.2889], ["Al", 0.6816, 0.3137, 0.5383], ["N", 0.1877, 0.0887, 0.2833], ["O", 0.92, 0.585, 0.0304], ["N", 0.1334, 0.349, 0.6258], ["O", 0.084, 0.8821, 0.2995], ["N", 0.9561, 0.0461, 0.4112], ["Al", 0.3045, 0.8038, 0.3254], ["N", 0.5096, 0.7411, 0.0194], ["N", 0.9002, 0.4329, 0.541], ["N", 0.1299, 0.9112, 0.825], ["Al", 0.7181, 0.3006, 0.0965], ["O", 0.7991, 0.248, 0.4593], ["N", 0.7357, 0.0171, 0.5442], ["Al", 0.3934, 0.44, 0.0132], ["Si", 0.9653, 0.5885, 0.8981], ["Si", 0.3643, 0.6412, 0.6502], ["N", 0.2523, 0.8125, 0.1672], ["N", 0.006, 0.8034, 0.5525], ["Al", 0.8639, 0.1124, 0.5142], ["Si", 0.6378, 0.0252, 0.081], ["N", 0.4667, 0.7171, 0.7285], ["N", 0.4944, 0.9876, 0.1223], ["O", 0.6102, 0.9607, 0.9416]]}, "run_times": ["r²SCAN and HSE06 on the channel's crystal in our DFT code (4 atoms): 11 s on 16 vCPUs (Intel Xeon).", "melt and quench of the insulator on the channel with PET-MAD, 10 runs (319 atoms): 849 to 1,634 s each on 16 vCPUs (AMD EPYC, Intel Xeon).", "r²SCAN relaxation of the stack in our DFT code, 10 runs (409 atoms): 295 to 2,031 s each on 16 vCPUs (AMD EPYC, Intel Xeon).", "melt, quench and vibrations of the glass with PET-MAD, on its energy's gradient, 6 runs (131 atoms): 5,900 to 5,985 s each on 4 vCPUs (AMD EPYC).", "r²SCAN relaxation of the glass in our DFT code, 6 runs (131 atoms): 82 to 400 s each on 16 vCPUs (AMD EPYC, Intel Xeon).", "levels of the glass in our DFT code, once with HSE06 and twice with dielectric-dependent PBE0, 6 runs (131 atoms): 157 to 368 s each on 16 vCPUs (AMD EPYC, Intel Xeon)."]}